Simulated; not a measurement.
{"step": "Me-amd* → CH3NC(CH3)NCH2* + H*", "abbreviations": {"Me-amd": "N,N'-dimethylacetamidinate, C4H9N2"}, "face": "δ-Ni₂Si(100)", "about": "Part of a network of reactions for the thermal atomic layer deposition of Ni2Si on itself. The slab was cut from the crystal at rev-vdW-DF2's lattice (a = 5.016, b = 3.715, c = 7.040 Å), and is 6.9 Å thick, with its lowest 44% of atoms held and Ni outermost. In rev-vdW-DF2 it had the lowest surface energy, by only 1 to 3%, of 57 endings of 9 low-index faces that aren't polar, each in its smallest cell, at chemical potentials midway between those of the film's equilibria with its two neighbouring solids. In rev-vdW-DF2's tests of this slab with Cl, CO and an adatom, a finer k-mesh than the energies' moved an energy of adsorption by up to 0.007 eV (0.5%), a wider cell (where the site was the same) by 0.009 eV (0.7%), and more held layers by 0.07 eV (5.0%), where the percentages are of those energies' mean size. The film is taken to be this form of the crystal, though it may grow in another, or be amorphous.", "method": "Plane-wave PAW DFT in our DFT code. rev-vdW-DF2 made the structures and vibrations, from starts that learned potentials proposed, and r²SCAN+rVV10, optB88-vdW and RPBE are single points on those structures. optB88-vdW is close kin to rev-vdW-DF2, so their agreement shows little, and RPBE has no dispersion, so it binds large fragments too weakly. A star marks what is adsorbed. Each fragment is alone in its cell on a clean face, where a film that grows is crowded and rough. Energies are electronic, with no zero-point energy unless they say so. The slab is Ni48Si24, with its lowest 32 atoms held, in a cell of 1.05 nm² by 25 Å, with a dipole correction. Its k-mesh is 2×2 shifted for structures and 3×3 for energies, which are extrapolated from a Gaussian smearing of 0.2 eV. Each energy had a search for lower electronic states. rev-vdW-DF2's also tested for a magnet, and the other methods have spin only where it found one. Wavenumbers are with the slab held still, so by the reduced mass the stretch of a bond to one of its atoms is too low, by up to about half where that atom is much the lighter. Reactants and products are each at their lowest found, and apart, from runs that aren't among those timed here. Atoms count as bonded within 1.22 times the sum of their covalent radii plus 0.1 Å, and hollows of different stacking aren't told apart.", "search": "The learned potential PET-MAD began 18 scans and 40 guesses with the bonds half made, and refined the lowest, which it also tried at 24 other places. Another learned potential climbed from 32 copies of the lowest tops. DFT tried 3 of the lowest paths, and a lower one may exist. Moves between sites and conformers are taken to be faster than the step. One calculator jumped between all these structures, which is the likely cause of any warning on its trajectory's energy.", "known_errors": ["Against 15 barriers of small molecules on Ru, Rh, Ir and NiAl, derived from measurements (three are those of functionals that match molecular beams, one of them RPBE), the mean absolute error was 0.41 eV (46% of the mean size) in rev-vdW-DF2, 0.50 (55%) in r²SCAN+rVV10, 0.35 (39%) in optB88-vdW and 0.16 (18%) in RPBE. On average rev-vdW-DF2 put the 7 from the gas 0.56 eV (77%) too low, the 5 splittings on the surface 0.29 eV (31%) too low and the 3 recombinations 0.28 eV (22%) too high. In rev-vdW-DF2, 29 differences between them of over 0.2 eV (0.87 on average) were 58% off, and 86% had the right sign. So rev-vdW-DF2 missed our pass mark (0.2 eV and 25%, with differences under 50% off and 85% right in sign). RPBE met it. Trends between faces are barely tested. No measured case had a halogen, a precursor or a large ligand, or was on Mo or a silicide.", "A random 162 steps were searched again on PET-MAD alone, about three times as hard and from another seed. In rev-vdW-DF2 its top was over 0.1 eV lower (about 14% of a typical barrier) in 24, and that much higher in 11. Only 10 of the lower ones were converged saddles that lead to the products, and those were at most 0.5 eV lower.", "As a test of the program alone, VASP made r²SCAN+rVV10 single points on the same structures for 1099 steps of smaller fragments without spin. Its barriers differed from our DFT code's by a mean 0.004 eV (0.6% of their mean size), and by at most 0.03."], "outcome": "The top is a saddle that was converged on DFT's forces, with a negative curvature along its mode. DFT relaxations from its two sides gave the structures before and after it. Those could stop at 0.05 eV/Å, so either may be a shelf and no true minimum.", "top_above_the_reactants_eV": {"rev-vdW-DF2": 0.84, "r²SCAN+rVV10": 0.83, "optB88-vdW": 0.96, "RPBE": 0.94, "range": "0.13 eV, 15% of their mean size (0.13 eV without RPBE)"}, "reaction_energy_eV": {"rev-vdW-DF2": 0.19, "r²SCAN+rVV10": 0.16, "optB88-vdW": 0.27, "RPBE": 0.27, "range": "0.11 eV, 49% of their mean size (0.11 eV without RPBE)", "signs": "agree"}, "rates": {"about": "By transition-state theory, at kT/h over the highest in free energy of the top and the two sides, with no tunnelling, diffusion or count of equivalent paths. Where two fragments meet, a constant is per site, and is to be multiplied by both coverages. The adsorbate's atoms vibrate harmonically on a rigid slab, with imaginary modes and those under 50 cm⁻¹ raised to that, which understates the entropy of what is loosely bound.", "°C": [200, 300, 400], "forward": {"rev-vdW-DF2_zero_point_change_to_the_top_eV": -0.16, "rev-vdW-DF2_prefactor_over_the_top_at_300_°C_per_s": "6.5e+12", "log10_rate_constant_per_s": {"rev-vdW-DF2": [5.5, 6.8, 7.8], "r²SCAN+rVV10": [5.7, 7.0, 7.9], "optB88-vdW": [4.3, 5.8, 6.9], "RPBE": [4.5, 6.0, 7.1], "range": [1.4, 1.2, 1.0], "range_without_RPBE": [1.4, 1.2, 1.0]}}, "backward": {"rev-vdW-DF2_zero_point_change_to_the_top_eV": 0.0, "rev-vdW-DF2_prefactor_over_the_top_at_300_°C_per_s": "6.0e+12", "log10_rate_constant_per_s": {"rev-vdW-DF2": [5.8, 7.1, 8.0], "r²SCAN+rVV10": [5.7, 7.0, 7.9], "optB88-vdW": [5.5, 6.8, 7.7], "RPBE": [5.6, 6.9, 7.8], "range": [0.3, 0.3, 0.3], "range_without_RPBE": [0.3, 0.3, 0.3]}}}, "in_rev-vdW-DF2": {"apart": {"Me-amd*": "N to 1 Ni; N to 1 Si", "CH3NC(CH3)NCH2*": "C to 1 Ni; N to 1 Si; N to 1 Ni", "H*": "H to 2 Ni"}, "along_the_path": {"before": {"eV_against_the_top_on_the_structures_mesh": -0.85, "parting_C12–H15_Å": 1.1, "bonded": "N to 1 Ni; N to 1 Si"}, "top": {"eV_against_the_top_on_the_structures_mesh": 0.0, "parting_C12–H15_Å": 1.55, "bonded": "N to 1 Ni; N to 1 Si; C to 1 Ni; H to 1 Ni"}, "after": {"eV_against_the_top_on_the_structures_mesh": -0.34, "parting_C12–H15_Å": 2.2, "bonded": "N to 1 Ni; N to 1 Si; C to 1 Ni; H to 2 Ni"}}, "at_the_top": {"bonds_to_the_slab_Å": {"N5–Ni(s)": [1.9], "N11–Si(s)": [1.82], "C12–Ni(s)": [2.1], "H15–Ni(s)": [1.52]}, "own_bonds_Å": {"C1–N5": 1.46, "N5–C6": 1.31, "C6–C7": 1.5, "C6–N11": 1.36, "N11–C12": 1.45}, "bader_charge_e": -0.78, "bader_charges_e": {"C1": 0.34, "N5": -1.11, "C6": 1.02, "C7": 0.02, "N11": -1.38, "C12": 0.19}, "work_function_eV": {"clean": 4.95, "with_it": 3.73}, "d_band_centre_of_the_bonded_atoms_when_clean_eV": -1.49, "largest_move_of_a_slab_atom_Å": 0.28, "wavenumbers_cm-1": "925i 30 72 83 119 144 147 204 237 270 315 345 369 531 550 561 684 791 855 984 1007 1026 1078 1124 1145 1174 1204 1342 1361 1386 1410 1417 1430 1446 1454 1547 1802 2905 2909 2948 2962 2963 3008 3030 3069", "structure_Å": "C1 0.00 0.00 2.87; H2 0.53 0.80 2.34; H3 0.74 -0.57 3.45; H4 -0.72 0.47 3.57; N5 -0.67 -0.84 1.88; C6 -1.48 -1.80 2.26; C7 -1.75 -2.15 3.69; H8 -2.75 -1.80 3.99; H9 -1.02 -1.69 4.36; H10 -1.73 -3.24 3.84; N11 -2.10 -2.53 1.28; C12 -2.90 -3.70 1.56; H13 -3.58 -3.53 2.41; H14 -2.30 -4.60 1.75; H15 -4.17 -4.31 0.92; Ni(s) -0.32 -0.53 0.03; Si(s) -1.89 -2.23 -0.50; Ni(s) -3.53 -3.98 -0.42"}}, "run_times": ["a search for a fragment's poses with the learned potential PET-MAD (87 atoms): 764 s on 16 vCPUs (AMD EPYC).", "a search for a step's saddles with the learned potential PET-MAD (87 atoms): 1,236 s on 16 vCPUs (Intel Xeon).", "rev-vdW-DF2 search for a saddle and its ends in our DFT code, with the learned potential PET-MAD choosing the steps (87 atoms): 1,023 s on 16 vCPUs (Intel Xeon).", "rev-vdW-DF2 relaxation of a slab in our DFT code (72 atoms): 23 s on 16 vCPUs (AMD EPYC).", "rev-vdW-DF2 single point on a slab in our DFT code, with a search for lower electronic states, 3 runs (72 to 87 atoms): 17 to 323 s each on 16 vCPUs (AMD EPYC).", "r²SCAN+rVV10 single point on a slab in our DFT code, with a search for lower electronic states, 2 runs (72 to 87 atoms): 100 to 284 s each on 16 vCPUs (AMD EPYC, Intel Xeon).", "optB88-vdW single point on a slab in our DFT code, with a search for lower electronic states, 2 runs (72 to 87 atoms): 37 to 46 s each on 16 vCPUs (AMD EPYC).", "RPBE single point on a slab in our DFT code, with a search for lower electronic states, 2 runs (72 to 87 atoms): 30 to 40 s each on 16 vCPUs (AMD EPYC).", "searches for saddles and their ends with a learned potential, and not DFT (87 atoms): 8 s on one shared H100.", "rev-vdW-DF2 force constants of an adsorbate by finite differences in our DFT code, 3 runs (87 atoms): 455 to 1,253 s each on 16 vCPUs (AMD EPYC, Intel Xeon)."]}